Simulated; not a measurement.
{"formula": "CdInPSe", "space_group": "R3m", "property": "relaxed structure and formation energy", "method": {"name": "r²SCAN+rVV10", "program": "dft", "known_error": "On compounds with a large volume per atom in our tests, it missed measured formation enthalpies by 0.06 eV per atom and volumes by 1.7% on average. Its competing phases and elements may have used one too. Put on one zero, their energies agreed within 0.13 meV per atom in nine of ten, but about one magnetic run in fifty ended in another state."}, "notes": ["A learned potential took the relaxation's first steps, and DFT finished it. No distortion of lower symmetry was looked for, except any that an order of spins or orbitals brings, so the crystal may be unstable against one.", "The hull is built from a list of measured and predicted phases of these elements, in the same method. Most of those were relaxed by a learned potential and then loosely by DFT, which in a few left the potential's cell as it was.", "Our list of phases has no other structure of this formula, so none was compared."], "caution": "Some of these results are doubtful; see the notes after them.", "values": {"formation_energy_eV_per_atom": -0.521, "energy_above_hull_meV_per_atom": 18, "cohesive_energy_eV_per_atom": 3.08, "band_gap_eV": 0.96, "gap_is_direct": true, "least_direct_gap_eV": 0.96, "density_g_per_cm3": 5.22, "volume_Å3_per_atom": 26.82, "magnetic_order": "none", "dimensions_of_bonding": 3, "is_polar": true, "nearest_neighbours_Å": {"Cd–P": 2.53, "In–P": 2.55, "In–Se": 2.64}, "neighbours": {"Cd": "1 P at 2.53 Å and 3 Se at 2.65 Å [CdPSe₃ tetrahedron, angles 105 to 113°]", "In": "3 P at 2.55 Å and 1 Se at 2.64 Å [InP₃Se tetrahedron]", "P": "1 Cd at 2.53 Å and 3 In at 2.55 Å", "Se": "1 In at 2.64 Å and 3 Cd at 2.65 Å"}, "lowest_mixture_of_other_formulas": [{"formula": "CdSe", "space_group": "P6_3mc", "share_of_atoms": 0.5, "formation_energy_eV_per_atom": -0.726, "structure_is_from": "the Materials Project"}, {"formula": "InP", "space_group": "F-43m", "share_of_atoms": 0.5, "formation_energy_eV_per_atom": -0.353, "structure_is_from": "the Materials Project"}], "energy_above_that_mixture_meV_per_atom": 18}, "structure": {"cell": {"a": 4.211, "c": 20.953}, "sites": [["Cd", "3a", 0, 0, 0], ["In", "3a", 0, 0, 0.4903], ["P", "3a", 0, 0, 0.1207], ["Se", "3a", 0, 0, 0.6165]], "relaxed_in": "r²SCAN+rVV10", "before_relaxation": {"source": "a calculated one, made by putting other elements into a structure from the Materials Project or the Crystallography Open Database and relaxing it with the learned potential PET-OMat", "space_group": "R3m", "cell": {"a": 4.287, "c": 21.142}, "sites": [["Cd", "3a", 0, 0, 0], ["In", "3a", 0, 0, 0.4903], ["P", "3a", 0, 0, 0.1212], ["Se", "3a", 0, 0, 0.6172]]}}, "notes_on_the_results": {"notes": ["Through its 1 P and 3 Se, Cd shares corners with 6 Cd (Cd–Se–Cd 105°) and 6 In. Through its 3 P and 1 Se, In shares corners with 6 Cd and 6 In (In–P–In 111°).", "The formation energy is relative to hcp Cd, fcc In, black P (measured enthalpies usually start from red P or else from white P, which lies higher) and trigonal Se.", "No moments survive from a start with parallel spins.", "The band gap is direct, at Γ.", "At its size, the gap in r²SCAN+rVV10 is typically 20 to 40% too narrow, by our tests, and can be under half the real one."]}, "run_times": {"relaxation_and_ground_state": ["The learned potential PET-MAD, first guess at the structure, which DFT may not use (4 atoms): 10 s on 4 vCPUs (AMD EPYC).", "r²SCAN+rVV10 single point, 2 runs (4 atoms): 6 s (108 k-points, spin-polarised) and 6 s (392 k-points) on 4 vCPUs (AMD EPYC).", "r²SCAN+rVV10 relaxation (4 atoms, 196 k-points, 5 steps): 7 s on 4 vCPUs (AMD EPYC).", "r²SCAN+rVV10 single point with band energies, 4 runs (4 atoms, 242 k-points): from 4 s (bands at 19 k-points) to 11 s (bands at 150 k-points) on 4 vCPUs (AMD EPYC), summing to 26 s.", "Together these used 3.7 vCPU-minutes."]}}